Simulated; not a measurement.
{"step": "vtms* → Si(CH3)3* + CH2CH*", "abbreviations": {"vtms": "vinyltrimethylsilane, SiC5H12"}, "face": "θ-CuAl₂(101)", "about": "Part of a network of reactions for the thermal atomic layer deposition of CuAl2 on itself. The slab was cut from the crystal at rev-vdW-DF2's lattice (a = 6.044, c = 4.870 Å), and is 6.3 Å thick, with its lowest 42% of atoms held and Al and Cu outermost. In rev-vdW-DF2 its surface energy is 20% above that of the lowest face that was tried, (001), at chemical potentials midway between those of the film's equilibria with its two neighbouring solids. In rev-vdW-DF2's tests of this slab with Cl, CO and an adatom, a finer k-mesh than the energies' moved an energy of adsorption by up to 0.03 eV (2.5%), a wider cell (where the site was the same) by 0.01 eV (1.1%), and more held layers by 0.11 eV (10.4%), where the percentages are of those energies' mean size. By rev-vdW-DF2's static energies this ending would take up more Al even at the film's Al-poor limit, so a lone fragment here binds to a face that would probably be partly covered. The film is taken to be this form of the crystal, though it may grow in another, or be amorphous.", "method": "Plane-wave PAW DFT in our DFT code. rev-vdW-DF2 made the structures and vibrations, from starts that learned potentials proposed, and r²SCAN+rVV10, optB88-vdW and RPBE are single points on those structures. optB88-vdW is close kin to rev-vdW-DF2, so their agreement shows little, and RPBE has no dispersion, so it binds large fragments too weakly. A star marks what is adsorbed. Each fragment is alone in its cell on a clean face, where a film that grows is crowded and rough. Energies are electronic, with no zero-point energy unless they say so. The slab is Al48Cu24, with its lowest 30 atoms held, in a cell of 1.41 nm² by 25 Å, with a dipole correction. Its k-mesh is 2×2 shifted for structures and 3×3 shifted for energies, which are extrapolated from a Gaussian smearing of 0.2 eV. Each energy had a search for lower electronic states. rev-vdW-DF2's also tested for a magnet, and the other methods have spin only where it found one. Wavenumbers are with the slab held still, so by the reduced mass the stretch of a bond to one of its atoms is too low, by up to about half where that atom is much the lighter. Reactants and products are each at their lowest found, and apart, from runs that aren't among those timed here. For a metal complex that any cycle doses, a whole silane, H2, O2, O3 and N2O, that is only among the forms in which it lands from the gas. Free molecules and solids were relaxed in rev-vdW-DF2 too, in cells and meshes of their own, and each method has one cutoff for them and the slab. Atoms count as bonded within 1.22 times the sum of their covalent radii plus 0.1 Å, and hollows of different stacking aren't told apart.", "search": "The learned potential PET-MAD began 18 scans and 40 guesses with the bonds half made, and refined the lowest, which it also tried at 24 other places. Another learned potential climbed from 32 copies of the lowest tops. DFT tried 3 of the lowest paths, and a lower one may exist. Moves between sites and conformers are taken to be faster than the step. One calculator jumped between all these structures, which is the likely cause of any warning on its trajectory's energy.", "known_errors": ["Against 15 barriers of small molecules on Ru, Rh, Ir and NiAl, derived from measurements (three are those of functionals that match molecular beams, one of them RPBE), the mean absolute error was 0.41 eV (46% of the mean size) in rev-vdW-DF2, 0.50 (55%) in r²SCAN+rVV10, 0.35 (39%) in optB88-vdW and 0.16 (18%) in RPBE. On average rev-vdW-DF2 put the 7 from the gas 0.56 eV (77%) too low, the 5 splittings on the surface 0.29 eV (31%) too low and the 3 recombinations 0.28 eV (22%) too high. In rev-vdW-DF2, 29 differences between them of over 0.2 eV (0.87 on average) were 58% off, and 86% had the right sign. So rev-vdW-DF2 missed our pass mark (0.2 eV and 25%, with differences under 50% off and 85% right in sign). RPBE met it. Trends between faces are barely tested. No measured case had a halogen, a precursor or a large ligand, or was on Mo or a silicide.", "A random 162 steps were searched again on PET-MAD alone, about three times as hard and from another seed. In rev-vdW-DF2 its top was over 0.1 eV lower (about 14% of a typical barrier) in 24, and that much higher in 11. Only 10 of the lower ones were converged saddles that lead to the products, and those were at most 0.5 eV lower.", "As a test of the program alone, VASP made r²SCAN+rVV10 single points on the same structures for 1099 steps of smaller fragments without spin. Its barriers differed from our DFT code's by a mean 0.004 eV (0.6% of their mean size), and by at most 0.03."], "outcome": "The top is a saddle that was converged on DFT's forces, with a negative curvature along its mode. DFT relaxations from its two sides gave the structures before and after it. Those could stop at 0.05 eV/Å, so either may be a shelf and no true minimum.", "top_above_the_reactants_eV": {"rev-vdW-DF2": 1.19, "r²SCAN+rVV10": 1.13, "optB88-vdW": 1.31, "RPBE": 1.38, "range": "0.25 eV, 20% of their mean size (0.18 eV without RPBE)"}, "top_above_the_free_molecule_eV": {"rev-vdW-DF2": 0.3, "r²SCAN+rVV10": 0.11, "optB88-vdW": 0.33, "RPBE": 1.55, "range": "1.44 eV, 252% of their mean size (0.22 eV without RPBE)", "signs": "agree"}, "reaction_energy_eV": {"rev-vdW-DF2": 0.06, "r²SCAN+rVV10": -0.11, "optB88-vdW": 0.13, "RPBE": 0.03, "range": "0.24 eV, of values near zero (0.24 eV without RPBE)", "signs": "differ"}, "rates": {"about": "By transition-state theory, at kT/h over the highest in free energy of the top and the two sides, with no tunnelling, diffusion or count of equivalent paths. Where two fragments meet, a constant is per site, and is to be multiplied by both coverages. The adsorbate's atoms vibrate harmonically on a rigid slab, with imaginary modes and those under 50 cm⁻¹ raised to that, which understates the entropy of what is loosely bound.", "°C": [200, 300, 400], "forward": {"rev-vdW-DF2_zero_point_change_to_the_top_eV": -0.02, "rev-vdW-DF2_prefactor_over_the_top_at_300_°C_per_s": "1.0e+12", "log10_rate_constant_per_s": {"rev-vdW-DF2": [-0.6, 1.6, 3.2], "r²SCAN+rVV10": [0.1, 2.2, 3.7], "optB88-vdW": [-1.8, 0.6, 2.3], "RPBE": [-2.5, 0.0, 1.8], "range": [2.6, 2.2, 1.9], "range_without_RPBE": [1.9, 1.6, 1.4]}}, "backward": {"rev-vdW-DF2_zero_point_change_to_the_top_eV": -0.03, "rev-vdW-DF2_prefactor_over_the_top_at_300_°C_per_s": "3.6e+11", "log10_rate_constant_per_s": {"rev-vdW-DF2": [-0.3, 1.8, 3.2], "r²SCAN+rVV10": [-1.3, 0.9, 2.5], "optB88-vdW": [-0.6, 1.5, 3.0], "RPBE": [-2.5, -0.1, 1.6], "range": [2.2, 1.9, 1.6], "range_without_RPBE": [1.0, 0.9, 0.7]}}, "from_the_gas": {"about": "Of an ideal gas that is trapped at every collision, and then either leaves or takes this step, on 15 sites a nm².", "collisions_per_site_and_s_at_10_Pa": [8100.0, 7300.0, 6800.0], "log10_chance_per_collision": {"rev-vdW-DF2": [-9.4, -8.8, -8.3], "r²SCAN+rVV10": [-7.3, -7.1, -6.9], "optB88-vdW": [-9.7, -9.1, -8.6], "RPBE": [-22.7, -19.7, -17.7], "range": [15.4, 12.6, 10.8], "range_without_RPBE": [2.4, 2.0, 1.7]}}}, "in_rev-vdW-DF2": {"apart": {"vtms*": "C to 1 Al (×2)", "Si(CH3)3*": "Si to 1 Al and 1 Cu", "CH2CH*": "C to 1 Al and 1 Cu; C to 1 Cu"}, "along_the_path": {"before": {"eV_against_the_top_on_the_structures_mesh": -0.85, "parting_C4–Si6_Å": 1.9, "bonded": "C to 1 Al; C to 1 Cu"}, "top": {"eV_against_the_top_on_the_structures_mesh": 0.0, "parting_C4–Si6_Å": 2.52, "bonded": "C to 1 Al; C to 1 Al and 1 Cu; Si to 1 Cu"}, "after": {"eV_against_the_top_on_the_structures_mesh": -0.47, "parting_C4–Si6_Å": 4.09, "bonded": "C to 1 Al; C to 2 Al and 1 Cu; Si to 1 Al"}}, "at_the_top": {"bonds_to_the_slab_Å": {"C1–Al(s)": [2.0], "C4–Cu(s)": [2.03], "C4–Al(s)": [2.06], "Si6–Cu(s)": [2.48]}, "own_bonds_Å": {"C1–C4": 1.53, "Si6–C7": 1.9, "Si6–C11": 1.9, "Si6–C15": 1.91}, "bader_charge_e": -1.32, "bader_charges_e": {"C1": -0.64, "C4": -0.87, "Si6": 2.22, "C7": -0.71, "C11": -0.67, "C15": -0.69}, "work_function_eV": {"clean": 4.6, "with_it": 4.17}, "d_band_centre_of_the_bonded_atoms_when_clean_eV": -3.3, "largest_move_of_a_slab_atom_Å": 0.94, "wavenumbers_cm-1": "96i 51 67 79 118 133 143 174 199 237 240 253 289 310 361 437 501 555 591 635 666 682 711 742 790 814 817 844 937 959 1035 1121 1223 1232 1243 1359 1384 1387 1398 1400 1416 1422 2846 2899 2903 2924 2931 2975 2994 2995 3001 3004 3009 3034", "structure_Å": "C1 0.00 0.00 1.39; H2 0.40 0.32 2.36; H3 0.06 -1.11 1.38; C4 -1.41 0.51 1.09; H5 -2.14 0.34 1.90; Si6 -1.65 2.68 2.34; C7 -3.50 2.58 2.78; H8 -4.04 3.49 2.47; H9 -4.00 1.72 2.30; H10 -3.60 2.47 3.87; C11 -0.73 1.88 3.79; H12 -0.98 0.83 3.97; H13 -1.03 2.46 4.68; H14 0.37 1.97 3.70; C15 -1.04 4.47 2.55; H16 0.02 4.57 2.28; H17 -1.59 5.23 1.97; H18 -1.14 4.73 3.62; Al(s) 0.99 0.81 -0.15; Al(s) -2.30 -0.34 -0.56; Cu(s) -1.38 2.17 -0.07"}}, "notes": ["vtms* is taken as it lands from the gas, with no full bond from its Si to the slab. A form with one may be much lower, and may be the one in which it lands on another face.", "In RPBE the reactant lies above the free molecule at this structure, so that method's rates here mean little."], "notes_on_the_results": {"doubts": ["The top moves an atom of the slab by 0.94 Å, so it doesn't simply lie on the face as that was cut."]}, "run_times": ["a search for a fragment's poses with the learned potential PET-MAD (90 atoms): 865 s on 16 vCPUs (AMD EPYC).", "a search for a step's saddles with the learned potential PET-MAD (90 atoms): 1,193 s on 16 vCPUs (Intel Xeon).", "rev-vdW-DF2 search for a saddle and its ends in our DFT code, with the learned potential PET-MAD choosing the steps, 2 runs (90 atoms): 554 to 3,393 s each on 16 vCPUs (AMD EPYC, Intel Xeon).", "rev-vdW-DF2 relaxation of a slab in our DFT code (72 atoms): 53 s on 16 vCPUs (Intel Xeon).", "rev-vdW-DF2 single point on a slab in our DFT code, with a search for lower electronic states, 3 runs (72 to 90 atoms): 18 to 295 s each on 16 vCPUs (AMD EPYC, Intel Xeon).", "r²SCAN+rVV10 single point on a slab in our DFT code, with a search for lower electronic states, 2 runs (72 to 90 atoms): 143 to 322 s each on 16 vCPUs (AMD EPYC, Intel Xeon).", "optB88-vdW single point on a slab in our DFT code, with a search for lower electronic states, 2 runs (72 to 90 atoms): 32 to 96 s each on 16 vCPUs (Intel Xeon).", "RPBE single point on a slab in our DFT code, with a search for lower electronic states, 2 runs (72 to 90 atoms): 27 to 39 s each on 16 vCPUs (AMD EPYC).", "searches for saddles and their ends with a learned potential, and not DFT (90 atoms): 21 s on one shared H100.", "rev-vdW-DF2 force constants of an adsorbate by finite differences in our DFT code, 3 runs (90 atoms): 441 to 1,132 s each on 16 vCPUs (AMD EPYC, Intel Xeon)."]}